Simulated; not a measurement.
{"step": "HCOOH* → HCOO* + H*", "covered_by": "(MeCp)*, 3 in the cell, or 1.9 a nm²", "abbreviations": {"MeCp": "methylcyclopentadienyl, C6H7"}, "face": "Ru(0001)", "about": "Part of a network of reactions for the thermal atomic layer deposition of Ru on itself. The slab was cut from the crystal at rev-vdW-DF2's lattice (a = 2.711, c = 4.276 Å), and is 6.4 Å thick, with its lowest 50% of atoms held. In rev-vdW-DF2's tests of this slab with Cl, CO and an adatom, a finer k-mesh than the energies' moved an energy of adsorption by up to 0.01 eV (0.5%), a wider cell (where the site was the same) by 0.01 eV (0.6%), and more held layers by 0.07 eV (3.3%), where the percentages are of those energies' mean size.", "method": "Plane-wave PAW DFT in our DFT code. rev-vdW-DF2 made the structures and vibrations, from starts that learned potentials proposed, and r²SCAN+rVV10, optB88-vdW and RPBE are single points on those structures. optB88-vdW is close kin to rev-vdW-DF2, so their agreement shows little. RPBE has no dispersion, so it binds large fragments too weakly, to the slab and to each other. A star marks what is adsorbed. Energies are electronic, with no zero-point energy unless they say so. PET-MAD ran with D3 dispersion. The slab is Ru100, with its lowest 50 atoms held, in a cell of 1.59 nm² by 25 Å, with a dipole correction. Its k-mesh is 2×2 shifted for structures and 3×3 shifted for energies, which are extrapolated from a Gaussian smearing of 0.2 eV. Each energy had a search for lower electronic states. rev-vdW-DF2's also tested for a magnet, and the other methods have spin only where it found one. In a bond or a structure the slab's atoms are marked (s) and the layer's (l), and z is from the slab's highest atom under the layer alone. Atoms count as bonded within 1.22 times the sum of their covalent radii plus 0.1 Å, and hollows of different stacking aren't told apart. Wavenumbers are with the slab held still, so by the reduced mass the stretch of a bond to one of its atoms is too low, by up to about half where that atom is much the lighter. The layer is held still too, so the stretch of a heavy atom's bond to one of its light atoms can be several times too low. The layer's copies are spectators, and whatever the equation names is added to them. Every structure has that same count, which stay whole on the slab but are arranged anew, and its energy is taken against the layer alone, as its own search arranged it, which needn't be the lowest way. What is added can squeeze the spectators into the rest of a small cell, which can cost more than on a wide face at this coverage. Only a metal atom that is added, bare or in a complex, may bond to spectators, and not if one of its ligands is their like. Any other bond to one counts as another species, and so as another step. Whether such a layer would form, or last at a process's temperature, isn't tested here. Each reactant and product is at its lowest found, in a cell of its own with the whole layer.", "the_layer_alone_in_rev-vdW-DF2": {"copies_by_their_bonds": {"C to 1 Ru (×5)": 2, "C to 1 Ru (×4); C to 2 Ru": 1}}, "search": "The learned potential PET-MAD began 18 scans and 40 guesses with the bonds half made, tried tops in 64 further arrangements of the spectators, and refined the lowest. DFT tried 3 of its lowest paths, and a lower one may exist. Moves between sites, of the spectators too, are taken to be faster than the step.", "known_errors": ["Against 15 barriers of small molecules on Ru, Rh, Ir and NiAl, derived from measurements (three are those of functionals that match molecular beams, one of them RPBE), the mean absolute error was 0.41 eV (46% of the mean size) in rev-vdW-DF2, 0.50 (55%) in r²SCAN+rVV10, 0.35 (39%) in optB88-vdW and 0.16 (18%) in RPBE. On average rev-vdW-DF2 put the 7 from the gas 0.56 eV (77%) too low, the 5 splittings on the surface 0.29 eV (31%) too low and the 3 recombinations 0.28 eV (22%) too high. In rev-vdW-DF2, 29 differences between them of over 0.2 eV (0.87 on average) were 58% off, and 86% had the right sign. So rev-vdW-DF2 missed our pass mark (0.2 eV and 25%, with differences under 50% off and 85% right in sign). RPBE met it. Trends between faces are barely tested. No measured case had a halogen, a precursor or a large ligand, or was on Mo or a silicide.", "That check is of clean faces. Among spectators only two values were checked, water's binding among O on Ru and CO's barrier to burning among O on Rh (with 0.44 of a layer, against the measured 0.5), and the mean absolute error was 0.18 eV (20% of the mean size) in rev-vdW-DF2, 0.33 (37%) in r²SCAN+rVV10, 0.18 (21%) in optB88-vdW and 0.27 (30%) in RPBE. These are too few for a pass.", "A lower arrangement may exist. A fragment that is no step's reactant has seldom had such a start.", "Of 161 random states and tops on covered faces, a search twice as long from another seed found one lower by over 0.1 eV for 29 (18%), by 1.12 eV at most, and only a higher one for 25. It found one for 1 of the 2 that had none.", "In 14 random cases with no spin in the narrower cells, VASP's r²SCAN+rVV10 gave the saddles' heights over their two ends within 0.008 eV of this program's on average (1.0% of their mean size), and 0.04 eV at worst."], "outcome": "The top is a saddle that was converged on DFT's forces, with a negative curvature along its mode. DFT relaxations from its two sides gave the structures before and after it. Those could stop at 0.05 eV/Å, so either may be a shelf and no true minimum.", "top_above_the_reactants_eV": {"covered": {"rev-vdW-DF2": 0.23, "r²SCAN+rVV10": 0.27, "optB88-vdW": 0.23, "RPBE": 0.19, "range": "0.08 eV, 35% of their mean size (0.04 eV without RPBE)"}, "clean": {"rev-vdW-DF2": 0.31, "r²SCAN+rVV10": 0.32, "optB88-vdW": 0.33, "RPBE": 0.39}}, "top_above_the_free_molecule_eV": {"covered": {"rev-vdW-DF2": -0.58, "r²SCAN+rVV10": -0.71, "optB88-vdW": -0.63, "RPBE": 0.16, "range": "0.87 eV, 167% of their mean size (0.13 eV without RPBE)", "signs": "differ, but only by RPBE's"}, "clean": {"rev-vdW-DF2": -0.53, "r²SCAN+rVV10": -0.7, "optB88-vdW": -0.54, "RPBE": 0.2}}, "top_above_the_products_eV": {"covered": {"rev-vdW-DF2": 1.63, "r²SCAN+rVV10": 1.84, "optB88-vdW": 1.6, "RPBE": 1.24, "range": "0.60 eV, 38% of their mean size (0.24 eV without RPBE)"}, "clean": {"rev-vdW-DF2": 1.39, "r²SCAN+rVV10": 1.55, "optB88-vdW": 1.39, "RPBE": 1.24}}, "reaction_energy_eV": {"covered": {"rev-vdW-DF2": -1.4, "r²SCAN+rVV10": -1.57, "optB88-vdW": -1.37, "RPBE": -1.05, "range": "0.52 eV, 39% of their mean size (0.20 eV without RPBE)", "signs": "agree"}, "clean": {"rev-vdW-DF2": -1.07, "r²SCAN+rVV10": -1.23, "optB88-vdW": -1.06, "RPBE": -0.86}}, "rise_of_the_top_from_the_clean_face_eV": {"rev-vdW-DF2": -0.05, "r²SCAN+rVV10": -0.02, "optB88-vdW": -0.09, "RPBE": -0.04, "range": "0.07 eV, of values near zero (0.07 eV without RPBE)", "signs": "too near zero to tell"}, "rates": {"about": "By transition-state theory, at kT/h over the highest in free energy of the top and the two sides, with no tunnelling, diffusion or count of equivalent paths. Where two fragments meet, a constant is per site, and is to be multiplied by both coverages. The adsorbate's atoms vibrate harmonically on a rigid slab, with imaginary modes and those under 50 cm⁻¹ raised to that, which understates the entropy of what is loosely bound. They leave out the layer's own vibrations and the entropy of its arrangements.", "°C": [200, 300, 400], "forward": {"rev-vdW-DF2_zero_point_change_to_the_top_eV": -0.16, "rev-vdW-DF2_prefactor_over_the_top_at_300_°C_per_s": "6.8e+12", "log10_rate_constant_per_s": {"rev-vdW-DF2": [12.0, 12.3, 12.4], "r²SCAN+rVV10": [11.6, 11.9, 12.1], "optB88-vdW": [12.0, 12.2, 12.4], "RPBE": [12.5, 12.6, 12.7], "range": [0.9, 0.7, 0.6], "range_without_RPBE": [0.4, 0.4, 0.3]}}, "backward": {"rev-vdW-DF2_zero_point_change_to_the_top_eV": -0.09, "rev-vdW-DF2_prefactor_over_the_top_at_300_°C_per_s": "3.7e+13", "log10_rate_constant_per_s": {"rev-vdW-DF2": [-2.9, 0.0, 2.1], "r²SCAN+rVV10": [-5.2, -1.8, 0.5], "optB88-vdW": [-2.6, 0.3, 2.3], "RPBE": [1.2, 3.4, 5.0], "range": [6.4, 5.2, 4.5], "range_without_RPBE": [2.6, 2.1, 1.8]}}, "from_the_gas": {"about": "Of an ideal gas that is trapped at every collision, and then either leaves or takes this step, on 15 sites a nm². It assumes a free way to where the path begins, which may be a ready hole in the layer, so the real chance may be orders of magnitude lower.", "collisions_per_site_and_s_at_10_Pa": [12000.0, 11000.0, 10000.0], "log10_chance_per_collision_if_the_way_in_is_free": {"rev-vdW-DF2": [0.0, 0.0, 0.0], "r²SCAN+rVV10": [0.0, 0.0, 0.0], "optB88-vdW": [0.0, 0.0, 0.0], "RPBE": [-4.1, -3.9, -3.8], "range": [4.1, 3.9, 3.8], "range_without_RPBE": [0.0, 0.0, 0.0]}}}, "in_rev-vdW-DF2": {"apart": {"HCOOH*": "O to 1 Ru", "H*": "H to 3 Ru", "HCOO*": "O to 1 Ru (×2)"}, "along_the_path": {"before": {"eV_against_the_top_on_the_structures_mesh": -0.13, "parting_O4–H5_Å": 1.05, "bonded": "O to 1 Ru"}, "top": {"eV_against_the_top_on_the_structures_mesh": 0.0, "parting_O4–H5_Å": 1.33, "bonded": "O to 1 Ru; H to 1 Ru"}, "after": {"eV_against_the_top_on_the_structures_mesh": -1.25, "parting_O4–H5_Å": 3.33, "bonded": "O to 1 Ru (×2); H to 3 Ru"}}, "at_the_top": {"bonds_to_the_slab_Å": {"O1–Ru(s)": [2.15], "H5–Ru(s)": [2.01]}, "own_bonds_Å": {"O1–C2": 1.26, "C2–H3": 1.11, "C2–O4": 1.27}, "bader_charge_e": -0.42, "bader_charges_e": {"O1": -1.14, "C2": 1.57, "H3": 0.06, "O4": -1.09, "H5": 0.18}, "work_function_eV": {"the_layer_alone": 3.84, "with_it": 3.77}, "wavenumbers_cm-1": "1044i 71 91 121 229 283 294 642 686 881 960 1287 1334 1551 2894", "to_the_nearest_spectators_Å": ["O1–H(l) 2.52", "O4–H(l) 2.68", "O4–H(l) 2.81"], "structure_Å": "O1 0.00 0.00 2.11; C2 -0.80 0.50 2.94; H3 -0.55 0.34 4.01; O4 -1.86 1.16 2.72; H5 -2.07 1.23 1.41; Ru(s) -0.11 0.11 -0.04; Ru(s) -2.83 0.15 -0.12; H(l) 2.41 -0.62 2.51; H(l) -3.97 -0.49 2.77; H(l) -2.89 3.77 2.53"}}, "notes": ["Some of the clean face's values are from a cell of another width."], "doubts": ["The barrier to getting through the layer from the gas has no estimate here, and may be what limits this step."], "run_times": ["a search for a fragment's layers with the learned potential PET-MAD (217 atoms): 6,153 s on 16 vCPUs (AMD EPYC).", "anneals by molecular dynamics, and relaxations with a learned potential, and not DFT (139 atoms): 61 s on one shared H100.", "relaxations with a learned potential, and not DFT (139 atoms): 2 s on one shared H100.", "rev-vdW-DF2 relaxation of a slab in our DFT code, 4 runs (139 atoms): 289 to 749 s each on 16 vCPUs (AMD EPYC).", "rev-vdW-DF2 single point on a slab in our DFT code, with a search for lower electronic states, 3 runs (139 to 144 atoms): 61 to 2,145 s each on 16 vCPUs (AMD EPYC, Intel Xeon).", "a search for a fragment's poses with the learned potential PET-MAD (105 atoms): 618 s on 16 vCPUs (AMD EPYC).", "a search for a step's saddles with the learned potential PET-MAD, 2 runs (105 to 144 atoms): 1,707 to 1,889 s each on 16 vCPUs (Intel Xeon).", "a search for a fragment's poses among spectators with the learned potential PET-MAD (144 atoms): 817 s on 16 vCPUs (Intel Xeon).", "rev-vdW-DF2 search for a saddle and its ends in our DFT code, with the learned potential PET-MAD choosing the steps (144 atoms): 4,243 s on 16 vCPUs (Intel Xeon).", "r²SCAN+rVV10 single point on a slab in our DFT code, with a search for lower electronic states, 2 runs (139 to 144 atoms): 395 to 630 s each on 16 vCPUs (AMD EPYC).", "optB88-vdW single point on a slab in our DFT code, with a search for lower electronic states, 2 runs (139 to 144 atoms): 117 to 553 s each on 16 vCPUs (AMD EPYC, Intel Xeon).", "RPBE single point on a slab in our DFT code, with a search for lower electronic states, 2 runs (139 to 144 atoms): 131 to 202 s each on 16 vCPUs (AMD EPYC, Intel Xeon).", "rev-vdW-DF2 force constants of an adsorbate by finite differences in our DFT code (144 atoms): 1,755 s on 16 vCPUs (Intel Xeon)."]}